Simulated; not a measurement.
{"formula": "Mo2Co3Ga", "space_group": "P6_3/mmc", "property": "orbital make-up of the electronic states", "method": {"name": "r²SCAN, with Löwdin's projections of the states", "program": "our DFT code", "known_error": "In our tests on 61 crystals, our DFT code and VASP agreed within 0.05 eV on a centre and 1 point on a share nine times in ten, but another choice of orbitals often changes a share by 10 to 60% of itself, and typically moves a centre by 0.1 eV, or by 0.3 for an early metal's d and 0.7 for a metal's p."}, "notes": ["Our DFT code projects the states on free atoms' orbitals, made orthogonal by Löwdin's method, and our own script averages over energy, so counts and shares are approximate.", "A shell's centre is the mean energy of the middle 80% of its filled states, over all its element's atoms, and its marks are the means around their 10% and 90% points. Its count includes its share of the bonds, so a formally empty shell has one too.", "Energies are from the Fermi level, and states are counted down to −12 eV, or −17 for Mo 4d, Ga 4s and Ga 4p. A shell may have gaps between its marks, so its centre is a mean and needn't be a level. Weight in a distant band can pull a mark far out, and the centre too.", "Densities of states are of both spins, and are converged to about 5%, except beside narrow peaks and in dips. Those at the Fermi level are averaged over about 0.1 eV, so beside a steep edge they take in its tail.", "The rest of the states lies in shells that aren't named, such as most elements' outer s, or in no orbital, as between the atoms. Most metals' empty p shells aren't projected on, so their neighbours' counts and shares take in part of that weight.", "The remaining notes are on the crystal's structure and ground state.", "r²SCAN puts the magnetic metals Cr, Fe and Co too low in energy beside many of their compounds, so one that has been made can seem unstable, most of all where that element is among its competing phases.", "r²SCAN can give a metal moments that are too large, or that the real one lacks, and can choose the wrong order."], "structure": {"cell": {"a": 4.735, "c": 7.92}, "sites": [["Mo", "4f", "1/3", "2/3", 0.0683], ["Co", "6h", 0.8275, 0.655, 0.25], ["Ga", "2a", 0, 0, 0]], "relaxed_in": "r²SCAN", "starting_structure": "a calculated one, made by putting other elements into a structure from the Materials Project or the Crystallography Open Database and relaxing it with the learned potential PET-OMat"}, "values": {"filled_shells": {"Mo 4d": {"electrons_per_atom": 5.3, "centre_eV": -2.5, "lower_mark_eV": -5.2, "upper_mark_eV": -0.6}, "Co 3d": {"electrons_per_atom": 7.7, "centre_eV": -3.08, "lower_mark_eV": -5.0, "upper_mark_eV": -1.0}, "Ga 4s": {"electrons_per_atom": 1.2, "centre_eV": -8.01, "lower_mark_eV": -9.6, "upper_mark_eV": -3.2}, "Ga 4p": {"electrons_per_atom": 2.7, "centre_eV": -3.97, "lower_mark_eV": -6.5, "upper_mark_eV": -1.2}}, "states_at_the_fermi_level_per_eV_per_atom": 0.81, "mean_states_per_eV_per_atom_in_ranges_from_the_fermi_level": {"−1.5 to 0 eV": 0.85, "−0.3 to 0 eV": 0.71, "0 to 0.3 eV": 0.88, "0 to 1.5 eV": 0.99}, "shares_at_the_fermi_level_percent": {"Co 3d": 56, "Mo 4d": 37, "Ga 4p": 3, "the rest": 4}, "states_at_the_fermi_level_per_eV_per_atom_of_its_element": {"Mo 4d": 0.88, "Co 3d": 0.91, "Ga 4s": 0.013, "Ga 4p": 0.15}}, "ground_state": {"method": "r²SCAN", "program": "our DFT code", "energy_above_hull_meV_per_atom": 80, "magnetic_order": "ferromagnetic"}, "notes_on_the_results": {"notes": ["Within 1.5 eV of the Fermi level the density of states, per eV and atom and averaged over about 0.1 eV, is highest (1.77) at +0.70 eV. It stays above half of that from +0.48 to +0.93 eV. Within 1.5 eV of the Fermi level it is lowest (0.60) at −0.85 eV."]}, "run_times": {"this_property": ["Our DFT code, r²SCAN single point with density of states (12 atoms, 405 k-points, 2,304-point k-mesh for the density of states, spin-polarised): 50 s on 16 vCPUs (Intel Xeon)."]}}